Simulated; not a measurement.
{"formula": "Cd4TeSe3", "space_group": "Pmm2", "property": "point defect", "of": {"defect": "F on Te's site"}, "method": {"name": "DD-RSH-CAM supercell at one k-point, with the atoms held where r²SCAN+rVV10 left them after a search in PBEsol, and corrected for its size", "program": "VASP 6.6.1, with our DFT code for the band gap and the permittivities, and pydefect 0.10.1 for the correction", "known_error": "Seventeen donors' levels were 0.19 eV from measured ones on average, but the six deeper than 0.1 eV were 0.4 off and the worst 1.7."}, "notes": ["Charges from +1 to −1 were calculated, in a supercell of 48 atoms whose images lie 10.7 Å apart. There, at one mean-value k-point, away from Γ, VASP relaxed 13 defect structures with PBEsol, and then, with r²SCAN+rVV10, the best at each charge that the defect held. A relaxation stops, often at its first step in the second functional, once it is predicted to gain under 4 meV more in the first or 8 meV in the second, and that gain is counted. One that runs out of steps may have up to 50 meV left. The size correction (after Kumagai and Oba) uses a static permittivity of 10.1 to 10.2 by axis.", "Only the nearest neighbours are listed, so longer bonds may be left out.", "The remaining notes are on the crystal's structure and ground state.", "Without spin–orbit coupling, a narrow gap in r²SCAN+rVV10 of a compound of Sb, Te, Hg or Tl can be too wide as well as too narrow.", "With spin–orbit coupling a gap in r²SCAN+rVV10 is usually too narrow, so it needn't be nearer the real one than the gap without."], "caution": "Some of these results are doubtful; see the notes after them.", "structure": {"cell": {"a": 4.391, "b": 8.786, "c": 6.187}, "sites": [["Cd", "1a", 0, 0, 0], ["Cd", "1b", 0, 0.5, 0.038], ["Cd", "2h", 0.5, 0.2616, 0.5377], ["Te", "1c", 0.5, 0, 0.2792], ["Se", "1d", 0.5, 0.5, 0.278], ["Se", "2g", 0, 0.2585, 0.7789]], "relaxed_in": "r²SCAN+rVV10", "starting_structure": "a calculated one from the Materials Project"}, "values": {"host_band_gap_eV": 1.7, "stable_charges": [1, -1], "further_charges_may_be_stable": true, "transition_levels": [{"charges": "+1/-1", "above_valence_band_eV": 1.68, "below_conduction_band_eV": 0.02}]}, "ground_state": {"method": "r²SCAN+rVV10", "program": "our DFT code", "energy_above_hull_meV_per_atom": 8, "magnetic_order": "none"}, "notes_on_the_results": {"notes": ["VASP then ran DD-RSH-CAM on three of the defect's structures and on the perfect cell, with the atoms held. Those are the states that were stable in r²SCAN or might become so, and the hybrid hasn't tested any other charge. The valence-band top is the perfect cell's highest level, moved by r²SCAN's step from its k-point to the true top, and the gap of 1.7 eV is DD-RSH-CAM's by our DFT code. These values leave out spin–orbit coupling, which narrows the ground state's gap by 0.12 eV. DD-RSH-CAM's share of exact exchange falls from 100% at short range to 15% at long range, which is the inverse of the crystal's electronic permittivity, and is half way between at 0.4 Å.", "As the Fermi level rises through the gap, the defect's charge goes from +1 to −1. (+1/−1) lies 1.68 eV above the valence-band top and 0.02 eV below the conduction-band bottom. It takes more than one electron at once, but there the charge 0 lies 0.00 eV higher by a hydrogen-like estimate, so near that a negative U isn't shown.", "Counting from the valence-band top, the study from r²SCAN+rVV10's energies, in HSE06's gap of 1.3 eV, has (+1/−1) at 1.25 eV. That puts (+1/−1) 0.03 eV below HSE06's conduction-band bottom.", "At a charge of +1, it has 3 Cd at 2.37 to 2.43 Å, where Te had 4 Cd at 2.80 Å (of which 1 Cd is now 3.94 Å away), and lies 0.6 Å off the site. At a charge of −1, it has 2 Cd at 2.23 Å, where Te had 4 Cd at 2.80 Å (of which 2 Cd are now 3.09 Å away), and lies 1.2 Å off the site, and 2 Cd atoms have moved 0.8 Å towards the defect's site.", "The level (+1/−1) lies so near the conduction-band bottom that the charge −1 may not be stable."]}, "run_times": {"this_property": ["Our DFT code, r²SCAN DFPT permittivity and Born charges with their ground state (8 atoms, 96 k-points, 350-point k-mesh for the density and further k-points of its own for the field's response): 79 s on 16 vCPUs (AMD EPYC).", "Our DFT code, RPA@r²SCAN dielectric matrix at one q-point with its ground state (8 atoms, 2 k-points, 996 empty bands, 150 eV screening cutoff): 17 s on 16 vCPUs (Intel Xeon).", "Our DFT code, DD-RSH-CAM single point (8 atoms, 90 k-points): 2.1 min on 16 vCPUs (AMD EPYC).", "Our DFT code, DD-RSH-CAM's screened stand-in single point with band energies (8 atoms, 90 k-points, bands at 1 k-point): 2.3 min on 16 vCPUs (AMD EPYC).", "Our DFT code, r²SCAN single point, 2 runs (8 atoms): 9 s (54 k-points) and 18 s (144 k-points) on 4 vCPUs (Intel Xeon 6975P-C).", "Our DFT code, r²SCAN single point with band energies, 3 runs (8 atoms): from 12 s (96 k-points, bands at 4 k-points) to 24 s (108 k-points, bands at 4 k-points) on 4 vCPUs, summing to 55 s.", "Our DFT code, HSE06 single point (8 atoms, 90 k-points): 1.7 min on 16 vCPUs (AMD EPYC).", "Our DFT code, r²SCAN DFPT Γ-point phonons, permittivity and Born charges with their ground state (8 atoms, 96 k-points, 350-point k-mesh for the density and further k-points of its own for the field's response): 2.7 min on 16 vCPUs (Intel Xeon).", "pydefect, finite-size charge corrections, 13 runs: 2 to 4 s each on 4 vCPUs (AMD EPYC), summing to 30 s.", "Its runs, timed or not, include those on the perfect crystal, and the semilocal search for the defect's structures."]}}